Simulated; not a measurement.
{"formula": "Cs2UCl6", "space_group": "P-3m1", "property": "relaxed structure and formation energy", "method": {"name": "r²SCAN+U (U = 1 eV on uranium)", "program": "dft", "known_error": "On oxides and halides of Ce and uranium in our tests, it missed measured formation enthalpies by 0.04 eV per atom on average."}, "notes": ["A learned potential took the relaxation's first steps, and DFT finished it. No distortion of lower symmetry was looked for, except any that an order of spins or orbitals brings, so the crystal may be unstable against one.", "The values with spin–orbit coupling rest on a further run, with no atom moved and the spins started along c. All the others leave it out.", "The hull is built from a list of measured and predicted phases of these elements, in the same method. Most of those were relaxed by a learned potential and then loosely by DFT, which in a few left the potential's cell as it was.", "The energies of the metals with a U, and of O₂, F₂ and Cl₂, each have a shift that is fitted to measured formation enthalpies.", "The formation energy is relative to bcc Cs, uranium's fitted energy and Cl₂'s fitted energy.", "The moments on uranium are the spins alone, without the orbital moment, which opposes the spin and is usually as large or larger. The real moments on uranium, and their order, may be quite different, or they may vanish.", "Uranium has no stable isotope, so this crystal is radioactive.", "The formation energy isn't corrected for spin–orbit coupling.", "In our tests on UO₂, CeO₂ and CeF₃, the gap in r²SCAN+U was about 1 to 3 eV too narrow (against the measured gaps in Chen and Kaltsoyannis, J. Phys. Chem. C 126, 11426, 2022; Lukens et al., Chemical Science, 2023; and Itoh et al., Journal of Luminescence, 2009).", "With spin–orbit coupling a gap in r²SCAN+U is usually too narrow, so it needn't be nearer the real one than the gap without.", "r²SCAN+U can choose the wrong magnetic order, or give one to a crystal that really has none."], "caution": "Some of these results are doubtful; see the notes after them.", "values": {"formation_energy_eV_per_atom": -2.285, "energy_above_hull_meV_per_atom": 0, "band_gap_eV": 1.8, "gap_is_direct": false, "least_direct_gap_eV": 1.89, "density_g_per_cm3": 3.95, "volume_Å3_per_atom": 33.45, "magnetic_order": "ferromagnetic", "kind_of_order_is_decided_in_this_method": false, "net_moment_μB_per_formula_unit": 2.0, "band_gap_with_spin_orbit_eV": 1.52, "dimensions_of_bonding": 3, "is_polar": false, "nearest_neighbours_Å": {"U–Cl": 2.63, "Cs–Cl": 3.72}, "neighbours": {"Cs": "12 Cl (3 at 3.72, 6 at 3.77 and 3 at 3.79 Å) [CsCl₁₂ anticuboctahedron]", "U": "6 Cl at 2.63 Å [UCl₆ octahedron]", "Cl": "1 U at 2.63 Å and 4 Cs (1 at 3.72, 2 at 3.77 and 1 at 3.79 Å)"}, "lowest_mixture_of_other_formulas": [{"formula": "Cs3UCl6", "space_group": "C2/c", "share_of_atoms": 0.556, "formation_energy_eV_per_atom": -2.317, "structure_is_by_analogy": true}, {"formula": "CsUCl6", "space_group": "R-3m", "share_of_atoms": 0.444, "formation_energy_eV_per_atom": -2.049, "structure_is_from": "Alexandria"}], "energy_above_that_mixture_meV_per_atom": -87}, "measured": ["Measured at an unlisted temperature: a = 7.504 Å and c = 6.054 Å (Schleid et al., Journal of the Less-Common Metals 132, 69, 1987; COD 1530723). The relaxed volume is 2.0% larger. In the measured cell, the relaxed fractional coordinates put every atom within 0.02 Å of its measured place.", "Measured: density 4.01 g/cm³.", "Measured: density 4.04 g/cm³ (x-rays).", "Measured: formation enthalpy -1994 kJ/mol (298 K, solution calorimetry in hydrochloric acid).", "Measured: formation enthalpy -476.7 kcal/mol (298 K, solution calorimetry).", "Measured: optical gap 3.17 eV (single crystal, UV absorption at 200-400 nm).", "Measured: volume 32.61 Å³/atom (diffraction).", "Measured: volume 32.80 Å³/atom (diffraction)."], "structure": {"cell": {"a": 7.533, "c": 6.126}, "sites": [["Cs", "2d", "1/3", "2/3", 0.2669], ["U", "1a", 0, 0, 0], ["Cl", "6i", 0.1673, 0.8327, 0.7597]], "relaxed_in": "r²SCAN+U (U = 1 eV on uranium)", "before_relaxation": {"source": "a measured one from the Crystallography Open Database", "space_group": "P-3m1", "cell": {"a": 7.504, "c": 6.054}, "sites": [["Cs", "2d", "1/3", "2/3", 0.2702], ["U", "1a", 0, 0, 0], ["Cl", "6i", 0.1677, 0.8323, 0.7594]]}}, "notes_on_the_results": {"notes": ["Another state ties with parallel spins, which are shown by convention.", "The lowest orders that were compared lie within 1 meV per magnetic atom of each other, so in this method the crystal would order only below about 10 K, if at all, unless other pairs of spins couple more strongly.", "Another structure of this formula, one built by analogy with a form of Cs₂UBr₆, in space group Fm-3m, lies 5 meV per atom above the crystal, which counts as a tie, and its volume is about 2% larger.", "The relaxed crystal is itself among the listed phases, one from the Materials Project, and the Materials Project or the COD lists a sample in its space group.", "The magnetic order is undecided, since the lowest states are too close to rank with confidence.", "The gap depends on the order: in r²SCAN+U and on the same k-points, another state, with opposed spins and no net moment, has a gap that is 0.09 eV wider.", "Occupations of the f shells' natural orbitals, out of 1 for each spin, with U = 1 eV on uranium: U, majority 1.00 × 2, 0.14 × 2, 0.08, 0.04 × 2 and minority 0.09 × 3, 0.04 × 2, 0.03, 0.00. These 5f orbitals are found without spin–orbit coupling, which would mix them, so the real states are combinations of them.", "The electrons with a U may settle in several states, and this is the lowest that a search found in this cell.", "The band gap is indirect, from A to M. Both edges of the gap belong to the majority spin. The least direct gap within one spin lies at L."]}, "run_times": {"relaxation_and_ground_state": ["r²SCAN+U single point, 11 runs: from 5 s (9 atoms, 36 k-points, light settings) to 45 s (9 atoms, 6×6×6 k-mesh, spin-polarised) on 4 vCPUs (AMD EPYC), summing to 3.3 min.", "r²SCAN+U single point, 3 runs (18 atoms, spin-polarised): from 12 s (24 k-points, light settings) to 31 s (108 k-points) on 16 vCPUs (AMD EPYC), summing to 56 s.", "r²SCAN+U search for the lowest filling of the orbitals, 2 runs (9 atoms, 9 k-points, spin-polarised, light settings): 8 to 15 s each on 4 vCPUs (AMD EPYC).", "r²SCAN+U relaxation (9 atoms, 36 k-points, spin-polarised, 6 steps): 70 s on 4 vCPUs (AMD EPYC).", "r²SCAN+U single point with band energies, 2 runs (9 atoms, 6×6×6 k-mesh, spin-polarised): 14 s (bands at 31 k-points) and 17 s (bands at 39 k-points) on 16 vCPUs (AMD EPYC).", "r²SCAN+U+SOC single point with band energies, 2 runs (9 atoms, 36 k-points): 40 s (bands at 13 k-points) and 67 s (with a search for the band edges over many further k-points) on 16 vCPUs (AMD EPYC).", "Together these used 71 vCPU-minutes."]}}